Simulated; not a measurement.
{"formula": "ScMoC2", "space_group": "P6_3/mmc", "property": "optical response and colour of a metal", "method": {"name": "r²SCAN", "program": "dft", "known_error": "In our tests on 21 metals, its reflectance near 633 nm missed the measured one by 4 percentage points in the median, but by 19 to 28 in copper, TiN and AuAl₂, and in an earlier test by 38 in VN."}, "notes": ["The spectrum is that of independent particles, without local fields or spin–orbit coupling. The free electrons' damping isn't calculated, but taken as 0.1 eV. The transitions between bands are smeared by 0.1 eV, and their lifetimes, which would smooth peaks and dips, are left out.", "A reflectance is a flat surface's at normal incidence, and the colour is that of its mirror reflection in daylight. They and ε are means over polarisations. The film is free-standing and has that mean ε, and the sunlight is AM1.5G. The sphere is far smaller than the wavelength, and a value for a range is a mean over photon energy. The dip is the lowest clear local minimum from 390 to 750 nm, and its place is only rough.", "The lowest plasmon is taken as the first energy at which ε₁ rises through zero with an ε₂ under 2, or under 5 if that zero is sharp. The strongest peak of energy loss can lie far higher. Over 8 eV ε₁ often grazes zero, so the plasmon can be many eV wide, and another zero could have counted. Its energy hasn't been tested against measurement."], "structure": {"cell": {"a": 3.125, "c": 10.479}, "sites": [["Sc", "2a", 0, 0, 0], ["Mo", "2c", "1/3", "2/3", 0.25], ["C", "4f", "1/3", "2/3", 0.6348]], "relaxed_in": "r²SCAN", "starting_structure": "a guess, made by putting other elements into another crystal's structure, and relaxing or resizing it with learned potentials"}, "values": {"unscreened_plasma_energy_of_free_electrons_eV": 4.36, "least_unscreened_plasma_energy_over_polarisations_eV": 3.05, "polarisation_of_plasmon_and_onset": "across c", "lowest_plasmon_eV": 16.01, "interband_onset_eV": null, "reflectance_percent": {"450 nm": 41, "550 nm": 46, "633 nm": 45, "650 nm": 44}, "permittivity_at_633_nm": {"ε1": 10, "ε2": 16}, "dip_in_reflectance": {"wavelength_nm": 670, "reflectance_percent": 42}, "interband_ε2": {"0.5 eV": 15, "0.75 eV": 13, "1 eV": 13, "1.25 eV": 15, "1.5 eV": 17, "2 eV": 17, "3 eV": 11, "5 eV": 15}, "colour_CIELAB": {"L*": 73, "a*": 1, "b*": 5, "C*": 5}, "sunlight_absorbed_by_an_opaque_piece_percent": 52, "daylight_through_a_10_nm_film_percent": 28, "width_of_hyperbolic_range_eV": 0.0, "absorption_of_a_small_sphere_in_water_um2_per_um3": {"400 to 700 nm": 13, "700 to 1350 nm": 6.5}, "mean_interband_ε2_from_800_to_2500_nm": 14}, "ground_state": {"method": "r²SCAN", "program": "dft", "energy_above_hull_meV_per_atom": 6, "magnetic_order": "none"}, "notes_on_the_results": {"notes": ["The free electrons' plasma energy is 4.36 eV (4.9 across c and 3.1 along c). The plasmon is given for light polarised across c, where the crystal conducts best. That polarisation's ε₁ first rises through zero at 1.06 eV, but with an ε₂ of 15 that is too damped to count as a plasmon. The lowest zero that is sharp, or has little loss, is the plasmon at 16.01 eV.", "Up to 8 eV, the mean ε₂ of the transitions between bands has local peaks of 17 at 1.5 eV, 19 at 2.1 eV and 15 at 5.0 eV. For light polarised across c, the ε₂ of the transitions between bands is already over 1 at 0.3 eV, the lowest energy that is looked at, so no onset is given. A clear window, in which it stays under 1 just above the plasmon, is looked for only where the plasmon lies under 5 eV.", "At 633 nm, depending on the polarisation, it reflects 46% across c and 44% along c, a contrast of 2 points.", "Between 0.5 and 5 eV, a small sphere of it in water absorbs with its most prominent peak at 2.27 eV, where its cross-section for each volume is 15 μm² per μm³ and ε is 0.53 + 7.8i for the polarisation that absorbs most. By 5 eV that cross-section has risen further, to 32. The sphere's plasmon needs ε₁ near −3.5 and a small ε₂.", "From 5.03 eV to 5.65 eV, ε₁ is negative for one polarisation and positive for another, and that is the widest of several such stretches. But to count as hyperbolic it has to be larger in size than ε₂ in both, and no such range is 0.05 eV wide. Within that stretch it comes nearest at 5.16 eV, where ε is −1.4 + 11i across c and 5.3 + 18i along c."]}, "run_times": {"this_property": ["r²SCAN single point with independent-particle optics (8 atoms, 980 k-points, 50 empty bands, k·p interpolation between the k-points): 4.6 min on 4 vCPUs (AMD EPYC)."]}}